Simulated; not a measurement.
{"formula": "Fe2P", "space_group": "P-62m", "property": "relaxed structure and ground state", "method": {"name": "vdW-DF-cx", "program": "VASP 6.6.1", "in_general": "The crystal is relaxed with density functional theory in VASP, a plane-wave PAW code, using vdW-DF-cx, a nonlocal van der Waals functional, with spin. DFT starts from a learned potential's guess (PET-MAD or PET-OMat) where that lies near the starting structure, and from the starting structure too where the guess goes far. A few collinear magnetic orders are tried wherever a moment survives, and the relaxation keeps the starting symmetry unless such an order lowers it. All this is at 0 K, for perfectly ordered crystals, without zero-point energy, spin–orbit coupling or a Hubbard U. VASP gives the energies, forces and stresses, and our own optimiser moves the atoms and the cell, with the stress corrected for the finite cutoff.", "caveats": ["This functional's exchange is a GGA's, which makes a magnetic insulator's gap far too narrow, or closes it. In our test rev-vdW-DF2 gave NiCl₂ 1.0 eV, where HSE06 gave 4.2."]}, "notes": ["This functional's exchange is a GGA's, which makes a magnetic insulator's gap far too narrow, or closes it. In our test rev-vdW-DF2 gave NiCl₂ 1.0 eV, where HSE06 gave 4.2."], "structure": {"cell": {"a": 5.675, "c": 3.438}, "sites": [["Fe", "3f", 0.3999, 0, 0], ["Fe", "3g", 0.743, 0, 0.5], ["P", "1a", 0, 0, 0], ["P", "2d", "1/3", "2/3", 0.5]], "relaxed_in": "vdW-DF-cx", "starting_structure": "a measured one from the Crystallography Open Database", "before_relaxation": {"space_group": "P-62m", "cell": {"a": 5.868, "c": 3.458}, "sites": [["Fe", "3f", 0.404, 0, 0], ["Fe", "3g", 0.745, 0, 0.5], ["P", "1a", 0, 0, 0], ["P", "2d", "1/3", "2/3", 0.5]]}}, "values": {"volume_Å3_per_atom": 10.66, "density_g_per_cm3": 7.41, "formation_energy_eV_per_atom": -0.515, "band_gap_eV": 0.0, "magnetic_order": "antiferromagnetic", "net_spin_moment_μB_per_formula_unit": 0.0, "largest_atomic_spin_moment_μB": 1.78}, "measured": ["Measured at 295 K: a = 5.868 Å and c = 3.458 Å (Fujii et al., Journal of the Physical Society of Japan, 1979; COD 9012615). The relaxed volume is 7.0% smaller. In the measured cell, the relaxed fractional coordinates put every atom within 0.03 Å of its measured place."], "notes_on_the_results": {"notes": ["Relaxed Fe₂P: space group P-62m, 9 atoms in the primitive cell, 10.66 Å³ per atom, 7.41 g/cm³", "Neighbours: Fe1 has 5 P (1 at 2.27 and 4 at 2.44 Å) and 6 Fe (2 at 2.60 and 4 at 2.63 Å). Fe2 has 4 P (2 at 2.14 and 2 at 2.25 Å) and 8 Fe (2 at 2.53, 2 at 2.60 and 4 at 2.63 Å) [FeP₄ tetrahedron, angles 99 to 115°]. P1 has 9 Fe (6 at 2.25 and 3 at 2.27 Å) [PFe₉ tricapped trigonal prism]. P2 has 9 Fe (3 at 2.14 and 6 at 2.44 Å) [PFe₉ tricapped trigonal prism].", "Formation energy: −0.515 eV per atom, from ferromagnetic bcc Fe (space group Im-3m) and black P (space group Cmce; measured enthalpies usually start from red P or else from white P, which lies higher).", "Magnetism: undecided, since the lowest states are too close to rank with confidence. One has a net moment of 2.9 μB per formula unit, and the results here are for another, which is antiferromagnetic, with no net moment. Spins are parallel out to 3.00 Å, and opposed in all of the Fe1–Fe1 pairs at 3.44 Å and in none at 3.93 Å. The spins form alternating (001) layers, 3.4 Å apart. The moments within atomic spheres, whose radii are about 0.4 of each atom's shortest bond and so grow with it, are Fe1 ±1.78, P1 ±0.04 μB.", "This is the lowest state found from 16 collinear starts. On the structure relaxed from parallel spins, rougher runs with fewer k-points give the states these energies in meV per magnetic atom, by the share of pairs that are opposed: parallel (0.8 to 2.1 μB on Fe), 0; this order (none of Fe1–Fe1 at 3.00 Å and all at 3.41 Å), +26; none of Fe1–Fe2 at 2.56 Å, 2/3 at 2.67 Å, 2/3 of Fe1–Fe1 at 3.00 Å and none at 3.41 Å (0.8 to 2.0 μB on Fe), +75. With each relaxed and with the full k-points, this state lies 3.0 meV per magnetic atom below parallel spins. The list leaves out further states, from +104 up. The atoms that count as magnetic here are half of the Fe.", "This order ends lower than in the list, after a relaxation that strains the crystal by up to 1.0% and shifts atoms by up to 0.06 Å.", "Band gap (vdW-DF-cx): none, so it is a metal. The density of states at the Fermi level, averaged over about 0.1 eV, is 0.95 per eV per atom."]}, "run_times": {"this_calculation": ["VASP, vdW-DF-cx single point, 13 runs (9 atoms): from 76 s (96 k-points, spin-polarised, light settings) to 23 min (243 k-points, spin-polarised, light settings) on 16 vCPUs, summing to 61 min.", "VASP, vdW-DF-cx single point, 8 runs (18 atoms, spin-polarised): from 3.7 min (180 k-points, light settings) to 11 min (135 k-points, light settings) on 32 vCPUs, summing to 62 min.", "The learned potential PET-OMat, finite-difference Hessian to precondition DFT's relaxation, 6 runs: from 11 s (18 atoms) to 19 s (9 atoms) on 4 vCPUs, summing to 84 s.", "VASP, vdW-DF-cx relaxation, 5 runs (9 atoms, spin-polarised): from 7.8 min (588 k-points, 4 steps) to 85 min (243 k-points, 7 steps) on 16 vCPUs, summing to 2.2 h.", "VASP, vdW-DF-cx relaxation (18 atoms, 135 k-points, spin-polarised, 6 steps): 17 min on 32 vCPUs (AMD EPYC).", "VASP, vdW-DF-cx single point with band energies (18 atoms, 294 k-points, bands at 78 k-points, spin-polarised): 9.1 min on 32 vCPUs (Intel Xeon).", "Together these used 97 vCPU-hours."]}}